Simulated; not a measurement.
{"formula": "Ta4NbW3", "space_group": "Pmmm", "property": "electric field gradients and quadrupole couplings", "method": {"name": "r²SCAN", "program": "dft", "known_error": "In our tests on 74 crystals, 83 quadrupole couplings of various elements lay typically 10% from the measured ones, and within 25% four times in five, though small ones can be far off."}, "notes": ["The gradients are for atoms at rest. Vzz is the tensor's principal value of largest size. A coupling is the size of eQVzz/h, for the isotope's tabulated quadrupole moment Q (Stone, IAEA, INDC(NDS)-0833, 2021). A site's number counts its element's sites in the structure's order.", "Spin–orbit coupling is left out, which can move the gradients at and beside Ta and W. In our tests it moved some heavy elements' by next to nothing, and Bi's in Bi₂Se₃ by over half.", "We haven't compared a gradient at W1 with measurement, so the known error doesn't cover it."], "caution": "Some of these results are doubtful; see the notes after them.", "structure": {"cell": {"a": 3.239, "b": 4.586, "c": 9.196}, "sites": [["Ta", "1a", 0, 0, 0], ["Ta", "1c", 0, 0, 0.5], ["Ta", "2r", 0, 0.5, 0.2561], ["Nb", "1f", 0.5, 0.5, 0], ["W", "1h", 0.5, 0.5, 0.5], ["W", "2s", 0.5, 0, 0.2505]], "relaxed_in": "r²SCAN", "starting_structure": "a calculated one from the Alexandria database"}, "values": {"sites": {"Ta1": {"Vzz_1e21_V_per_m2": 14.7, "asymmetry": 0.61, "isotope": "181Ta", "quadrupole_coupling_size_MHz": 1128, "highest_NQR_line_MHz": 232}, "Ta2": {"Vzz_1e21_V_per_m2": null}, "Ta3": {"Vzz_1e21_V_per_m2": 5.44, "asymmetry": 0.82, "isotope": "181Ta", "quadrupole_coupling_size_MHz": 417, "highest_NQR_line_MHz": 82.9}, "Nb": {"Vzz_1e21_V_per_m2": 1.82, "asymmetry": 0.39, "Vzz_axis": "along a", "isotope": "93Nb", "quadrupole_coupling_size_MHz": 14.1, "highest_NQR_line_MHz": 2.31}, "W1": {"Vzz_1e21_V_per_m2": -2.51, "asymmetry": 0.04}, "W2": {"Vzz_1e21_V_per_m2": null}}}, "ground_state": {"method": "r²SCAN", "program": "dft", "energy_above_hull_meV_per_atom": 15, "magnetic_order": "none"}, "notes_on_the_results": {"notes": ["In 10²¹ V/m², Vzz comes out as +1.89 (asymmetry 0.74) at Ta2 and +0.75 (asymmetry 0.43) at W2. That isn't given as a value, since it changes much with the k-points.", "By Löwdin's projections, Nb's d orbitals hold 4.43 electrons, and dxy + dx²−y² − (dxz + dyz)/2 − dz² is −0.02, with z along the axis of Vzz. These counts move charge from anions to cations, so they compare only between sites with like neighbours, and to about 0.03 electron. A positive imbalance makes Vzz more positive, but uneven p orbitals, which aren't counted, often outweigh it.", "At Ta1, Ta3 and W1, a coarser mesh of k-points may change the gradient by up to a quarter, or by 0.04 × 10²¹ V/m² where it is small.", "Where the asymmetry is near 1, Vzz's sign and axis say little."]}, "run_times": {"this_property": ["r²SCAN single point with electric field gradients, 2 runs (8 atoms): 11 s (1,300 k-points) and 17 s (2,808 k-points) on 16 vCPUs (AMD EPYC).", "r²SCAN single point (8 atoms, 640 k-points): 27 s on 4 vCPUs (AMD EPYC).", "Together these used 9.3 vCPU-minutes."]}}